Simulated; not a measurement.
{"formula": "NbVSe4", "space_group": "P2/m", "property": "orbital make-up of the electronic states", "method": {"name": "r²SCAN+rVV10, with Löwdin's projections of the states", "program": "our DFT code", "known_error": "In our tests on 61 crystals, our DFT code and VASP agreed within 0.05 eV on a centre and 1 point on a share nine times in ten, but another choice of orbitals often changes a share by 10 to 60% of itself, and typically moves a centre by 0.1 eV, or by 0.3 for an early metal's d and 0.7 for a metal's p."}, "notes": ["Our DFT code projects the states on free atoms' orbitals, made orthogonal by Löwdin's method, and our own script averages over energy, so counts and shares are approximate.", "A shell's centre is the mean energy of the middle 80% of its filled states, over all its element's atoms, and its marks are the means around their 10% and 90% points. Its count includes its share of the bonds, so a formally empty shell has one too.", "Energies are from the Fermi level, and states are counted down to −17 eV. A shell may have gaps between its marks, so its centre is a mean and needn't be a level. Weight in a distant band can pull a mark far out, and the centre too.", "Densities of states are of both spins, and are converged to about 5%, except beside narrow peaks and in dips. Those at the Fermi level are averaged over about 0.1 eV, so beside a steep edge they take in its tail.", "The rest of the states lies in shells that aren't named, such as most elements' outer s, or in no orbital, as between the atoms. Most metals' empty p shells aren't projected on, so their neighbours' counts and shares take in part of that weight.", "These states are calculated without spin–orbit coupling, which would split Se 4p.", "The remaining notes are on the crystal's structure and ground state.", "Without a U, r²SCAN+rVV10 can turn an insulating sulfide or selenide with moments into a metal, as r²SCAN did GaV₄S₈ in our tests, though most such metals had no gap in HSE06 either.", "r²SCAN+rVV10 can give a metal moments that are too large, or that the real one lacks, and can choose the wrong order."], "caution": "The crystal's structure or ground state is in some doubt; see the notes after the results.", "values": {"filled_shells": {"Nb 4d": {"electrons_per_atom": 4.0, "centre_eV": null, "lower_mark_eV": null, "upper_mark_eV": -0.7}, "V 3d": {"electrons_per_atom": 3.8, "centre_eV": -2.05, "lower_mark_eV": -5.1, "upper_mark_eV": -0.3}, "Se 4p": {"electrons_per_atom": 4.4, "centre_eV": -3.09, "lower_mark_eV": -4.9, "upper_mark_eV": -1.2}}, "states_at_the_fermi_level_per_eV_per_atom": 0.25, "mean_states_per_eV_per_atom_in_ranges_from_the_fermi_level": {"−1.5 to 0 eV": 0.52, "−0.3 to 0 eV": 0.54, "0 to 0.3 eV": 0.22, "0 to 1.5 eV": 0.58}, "shares_at_the_fermi_level_percent": {"V 3d": 42, "Se 4p": 33, "Nb 4d": 22, "the rest": 3}, "states_at_the_fermi_level_per_eV_per_atom_of_its_element": {"Nb 4d": 0.33, "V 3d": 0.64, "Se 4p": 0.13}}, "structure": {"cell": {"a": 6.01, "b": 3.447, "c": 6.685, "beta": 107.27}, "sites": [["Nb", "1a", 0, 0, 0], ["V", "1e", 0.5, 0.5, 0], ["Se", "2m", 0.2588, 0, 0.7534], ["Se", "2n", 0.2564, 0.5, 0.2533]], "relaxed_in": "r²SCAN+rVV10", "starting_structure": "a calculated one from the Alexandria database"}, "ground_state": {"method": "r²SCAN+rVV10", "program": "our DFT code", "energy_above_hull_meV_per_atom": 34, "magnetic_order": "antiferromagnetic"}, "notes_on_the_results": {"notes": ["Part of Nb 4d lies far down, among the s bands, which pull its lower mark down to −8.8 eV, and can pull its centre too, which comes out at −3.34 eV, so neither is given as a value.", "Within 1.5 eV of the Fermi level the density of states, per eV and atom and averaged over about 0.1 eV, is highest (0.83) at +1.10 eV. Within 1.5 eV of the Fermi level it is lowest (0.20) at +0.10 eV.", "The remaining notes are on the crystal's structure and ground state.", "In its magnetic order, a distortion shifts atoms by up to 0.01 Å, which is averaged out in the structure that is given."]}, "run_times": {"this_property": ["Our DFT code, r²SCAN+rVV10 single point with density of states (24 atoms, 90 k-points, 684-point k-mesh for the density of states, spin-polarised): 4.6 min on 16 vCPUs (AMD EPYC)."]}}